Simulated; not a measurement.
{"formula": "Co6Al5Ge", "space_group": "Cmmm", "property": "orbital make-up of the electronic states", "method": {"name": "r²SCAN, with Löwdin's projections of the states", "program": "our DFT code", "known_error": "In our tests on 61 crystals, our DFT code and VASP agreed within 0.05 eV on a centre and 1 point on a share nine times in ten, but another choice of orbitals often changes a share by 10 to 60% of itself, and typically moves a centre by 0.1 eV, or by 0.3 for an early metal's d and 0.7 for a metal's p."}, "notes": ["Our DFT code projects the states on free atoms' orbitals, made orthogonal by Löwdin's method, and our own script averages over energy, so counts and shares are approximate.", "A shell's centre is the mean energy of the middle 80% of its filled states, over all its element's atoms, and its marks are the means around their 10% and 90% points. Its count includes its share of the bonds, so a formally empty shell has one too.", "Energies are from the Fermi level, and states are counted down to −12 eV, or −17 for Al 3p, Ge 4s and Ge 4p. A shell may have gaps between its marks, so its centre is a mean and needn't be a level. Weight in a distant band can pull a mark far out, and the centre too.", "Densities of states are of both spins, and are converged to about 5%, except beside narrow peaks and in dips. Those at the Fermi level are averaged over about 0.1 eV, so beside a steep edge they take in its tail.", "The rest of the states lies in shells that aren't named, such as most elements' outer s, or in no orbital, as between the atoms. Most metals' empty p shells aren't projected on, so their neighbours' counts and shares take in part of that weight.", "The remaining notes are on the crystal's structure and ground state.", "r²SCAN puts the magnetic metals Cr, Fe and Co too low in energy beside many of their compounds, so one that has been made can seem unstable, most of all where that element is among its competing phases.", "r²SCAN can give a metal moments that are too large, or that the real one lacks, and can choose the wrong order."], "caution": "The crystal's structure or ground state is in some doubt; see the notes after the results.", "structure": {"cell": {"a": 3.999, "b": 12, "c": 5.723}, "sites": [["Co", "4k", 0, 0, 0.2547], ["Co", "8n", 0, 0.3354, 0.2516], ["Al", "2b", 0.5, 0, 0], ["Al", "4i", 0, 0.1671, 0], ["Al", "4j", 0, 0.1699, 0.5], ["Ge", "2c", 0.5, 0, 0.5]], "relaxed_in": "r²SCAN", "starting_structure": "a calculated one from the Alexandria database"}, "values": {"filled_shells": {"Co 3d": {"electrons_per_atom": 8.1, "centre_eV": -2.07, "lower_mark_eV": -4.2, "upper_mark_eV": -1.0}, "Al 3p": {"electrons_per_atom": 2.3, "centre_eV": -4.55, "lower_mark_eV": -8.9, "upper_mark_eV": -1.5}, "Ge 4s": {"electrons_per_atom": 1.2, "centre_eV": -10.31, "lower_mark_eV": -12.2, "upper_mark_eV": -5.9}, "Ge 4p": {"electrons_per_atom": 2.9, "centre_eV": -5.13, "lower_mark_eV": -8.3, "upper_mark_eV": -2.1}}, "states_at_the_fermi_level_per_eV_per_atom": 0.23, "mean_states_per_eV_per_atom_in_ranges_from_the_fermi_level": {"−1.5 to 0 eV": 0.95, "−0.3 to 0 eV": 0.26, "0 to 0.3 eV": 0.23, "0 to 1.5 eV": 0.44}, "shares_at_the_fermi_level_percent": {"Co 3d": 66, "Al 3p": 18, "Ge 4p": 4, "Ge 4s": 1, "the rest": 11}, "states_at_the_fermi_level_per_eV_per_atom_of_its_element": {"Co 3d": 0.3, "Al 3p": 0.098, "Ge 4s": 0.018, "Ge 4p": 0.11}}, "ground_state": {"method": "r²SCAN", "program": "our DFT code", "energy_above_hull_meV_per_atom": 9, "magnetic_order": "antiferromagnetic"}, "notes_on_the_results": {"notes": ["Within 1.5 eV of the Fermi level the density of states, per eV and atom and averaged over about 0.1 eV, is highest (2.31) at the lower end of that range. Within 1.5 eV of the Fermi level it is lowest (0.22) at +0.05 eV.", "The remaining notes are on the crystal's structure and ground state.", "In its magnetic order, a distortion strains the crystal by up to 1.3%, which is averaged out in the structure that is given."]}, "run_times": {"this_property": ["Our DFT code, r²SCAN single point with density of states (24 atoms, 180 k-points, 1,188-point k-mesh for the density of states, spin-polarised): 2.3 min on 16 vCPUs (AMD EPYC)."]}}